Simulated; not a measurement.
{"formula": "Ag3Cu3P2S8", "space_group": "P1", "property": "surface energy and band edges", "of": {"face": "(0 1 -1)", "terminations": ["Ag, with S at 0.15 Å beneath it as cut", "AgS, with AgS at 0.38 Å and Cu at 1.04 Å beneath it as cut"]}, "method": {"name": "r²SCAN on a slab, with HSE06 for the band edges that are marked so", "program": "dft", "known_error": "In our tests on ten faces, ionisation energies were on average 0.4 eV off in HSE06 and 0.8 in r²SCAN, and up to 1.1 and 1.7 too low (MgO), and seven faces' affinities 0.3 and 0.4 eV off on average, and up to 0.9 and 1.2; the surface energy is untested."}, "notes": ["The cut breaks 4.8 Ag–S (2.56 to 2.59 Å) and 4.8 Cu–S (2.29 to 2.34 Å) bonds per nm², for the two new faces together.", "The slab's two sides differ, so its energy and stress are their means, and any pair of numbers is in the order of the terminations.", "The slab is bare and stoichiometric. A learned potential (PET-OMat) chose its cut and starting positions, from which r²SCAN relaxed it, with its middle held. A reconstruction may have been missed.", "The remaining notes are on the crystal's structure and ground state.", "r²SCAN puts Cu's and Ag's filled d levels too high, so such a compound's gap is typically 0.6 to 1.1 eV too narrow, and can close."], "structure": {"cell": {"a": 6.261, "b": 6.365, "c": 7.705, "alpha": 89.59, "beta": 89.63, "gamma": 89.48}, "sites": [["Ag", "1a", 0, 0, 0], ["Ag", "1a", 0.0079, 0.474, 0.7398], ["Ag", "1a", 0.4834, 0.2983, 0.4914], ["Cu", "1a", 0.0023, 0.4863, 0.2464], ["Cu", "1a", 0.4877, 0.8577, 0.7512], ["Cu", "1a", 0.494, 0.8416, 0.2468], ["P", "1a", 0.4944, 0.3482, 0.0019], ["P", "1a", 0.9805, 0.974, 0.4919], ["S", "1a", 0.313, 0.9351, 0.4967], ["S", "1a", 0.3624, 0.5026, 0.2161], ["S", "1a", 0.4001, 0.0326, 1.0012], ["S", "1a", 0.4005, 0.5022, 0.7772], ["S", "1a", 0.821, 0.363, 0.0141], ["S", "1a", 0.8521, 0.8471, 0.7159], ["S", "1a", 0.859, 0.8161, 0.278], ["S", "1a", 0.8894, 0.2846, 0.4752]], "relaxed_in": "r²SCAN", "starting_structure": "a calculated one from the Materials Project", "slab": {"atoms": 80, "thickness_A": 24.5, "surface_cell": {"a": 6.26, "b": 10.03, "gamma": 90.6}}}, "values": {"mean_surface_energy_J_per_m2": 0.19, "ionisation_energy_eV": [5.29, 5.08], "electron_affinity_eV": [3.83, 3.62], "ionisation_energy_hse06_eV": [5.89, 5.65], "electron_affinity_hse06_eV": [3.55, 3.32], "mean_tensile_surface_stress_averaged_over_directions_N_per_m": -0.1, "outer_atoms_move_out_from_slab_middle_A": [{"Ag": -0.63}, {"Ag": -0.51, "S": 0.19}]}, "ground_state": {"method": "r²SCAN", "program": "dft", "energy_above_hull_meV_per_atom": 6, "magnetic_order": "none"}, "run_times": {"this_property": ["The learned potential PET-OMat, first guess at the structure, which DFT may not use (16 atoms): 11 s on 4 vCPUs (AMD EPYC).", "The learned potential PET-OMat, screening and relaxations of candidate slabs, 3 runs (at most 128 atoms): from 4.7 min (1 face) to 15 min (18 faces) on 16 vCPUs (AMD EPYC), summing to 26 min.", "r²SCAN single point, 11 runs (cell with vacuum): from 16 s (48 atoms, 4 k-points) to 87 s (80 atoms, 12 k-points) on 16 vCPUs (AMD EPYC), summing to 7.7 min.", "r²SCAN single point, 4 runs: from 21 s (16 atoms, 40 k-points) to 32 s (32 atoms, 4 k-points, cell with vacuum) on 4 vCPUs, summing to 1.8 min.", "r²SCAN relaxation in a fixed cell (48 atoms, 6 k-points, cell with vacuum, 5 steps): 6.7 min on 4 vCPUs (AMD EPYC 7571).", "r²SCAN relaxation in a fixed cell, 5 runs (cell with vacuum): from 46 s (32 atoms, 9 k-points, 6 steps) to 1.9 min (80 atoms, 6 k-points, 5 steps) on 16 vCPUs (AMD EPYC), summing to 5.8 min.", "r²SCAN single point with band energies, 3 runs (cell with vacuum): from 65 s (48 atoms, 12 k-points, bands at 20 k-points) to 3.5 min (80 atoms, 12 k-points, bands at 17 k-points) on 16 vCPUs (AMD EPYC), summing to 6.8 min.", "r²SCAN single point with band energies, 2 runs (16 atoms, bands at 1 k-point): 20 s (24 k-points) and 36 s (54 k-points) on 4 vCPUs (AMD EPYC).", "HSE06 single point with band energies (16 atoms, 54 k-points, bands at 4 k-points): 39 s on 32 vCPUs (AMD EPYC).", "HSE06 single point, 3 runs (4 k-points, cell with vacuum): from 5.2 min (32 atoms) to 25 min (48 atoms) on 16 vCPUs (AMD EPYC), summing to 49 min.", "Together these used 26 vCPU-hours.", "These runs were for 3 cuts of its faces together."]}}